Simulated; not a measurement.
{"formula": "Cs2PtCl6", "space_group": "Fm-3m", "property": "dielectric response", "method": {"name": "r²SCAN perturbation theory for the field, and r²SCAN+rVV10 finite displacements for the vibrations, at 0 K", "program": "dft", "known_error": "In our tests against measurements, in r²SCAN, electronic permittivities under 5, in transition metals' compounds, were typically 10% off (4 crystals), and static ones under 20 were 4% off (85, mostly measured at room temperature)."}, "notes": ["The indices and the reflectance, at normal incidence, hold well below the gap and above the vibrations, and the polarisability is by Clausius and Mossotti's relation.", "Tensors have x along a and y in the plane of a and b, and a Born tensor is that of the atom at its site's listed position, with a row for each direction of the field.", "The listed frequencies are harmonic, at Γ and transverse, with each degenerate set given once. Stability away from Γ wasn't calculated.", "The values leave out spin–orbit coupling.", "The remaining notes are on the crystal's structure and ground state.", "In our tests on compounds of Rh, Ir, Pd, Pt or Au with oxygen or a halogen, the gap in r²SCAN+rVV10 was typically 30 to 50% narrower than HSE06's, which may itself be too wide.", "With spin–orbit coupling a gap in r²SCAN+rVV10 is usually too narrow, so it needn't be nearer the real one than the gap without."], "values": {"static_permittivity": 4.83, "electronic_permittivity": 3.17, "ionic_permittivity": 1.66, "refractive_index": 1.78, "principal_refractive_indices": [1.78, 1.78, 1.78], "birefringence": 0.0, "reflectance_below_the_gap": 0.079, "electronic_polarisability_Å3_per_formula_unit": 26.1, "static_permittivity_tensor": [[4.83, 0, 0], [0, 4.83, 0], [0, 0, 4.83]], "electronic_permittivity_tensor": [[3.17, 0, 0], [0, 3.17, 0], [0, 0, 3.17]], "born_charges_e": [{"site": "Cs", "mean": 1.32}, {"site": "Pt", "mean": 1.52}, {"site": "Cl", "mean": -0.69, "tensor": [[-1.34, 0, 0], [0, -0.37, 0], [0, 0, -0.37]]}], "infrared_active_frequencies_cm-1": [72, 187, 320], "permittivity_that_each_adds": [1.43, 0.03, 0.21], "other_optical_frequencies_cm-1": [57, 82, 157, 170, 307, 333], "highest_polar_longitudinal_frequency_cm-1": 330}, "measured": ["The measured refractive index is 1.757, on a powder (Swanson et al., NBS Circular 539, 1955).", "An index that is measured with visible or near-infrared light lies above its long-wavelength limit, and the more so the nearer the light is to the gap.", "Measured: highest zone-centre phonon 335 cm⁻¹ (powder, Raman).", "Measured: highest zone-centre phonon 338.9 cm⁻¹ (low-temperature Raman).", "Measured: refractive index 1.757 (cubic I1_1, at 589 nm)."], "structure": {"cell": {"a": 10.134}, "sites": [["Cs", "8c", 0.25, 0.25, 0.25], ["Pt", "4a", 0, 0, 0], ["Cl", "24e", 0.2307, 0, 0]], "relaxed_in": "r²SCAN+rVV10", "starting_structure": "a measured one from the Crystallography Open Database"}, "ground_state": {"method": "r²SCAN+rVV10", "program": "dft", "energy_above_hull_meV_per_atom": 0, "magnetic_order": "none"}, "notes_on_the_results": {"notes": ["Of the 1.66 that the ions add to the mean permittivity, 1.43 comes from the vibration at 72 cm⁻¹ (kinetic energy 59% Cs, 26% Pt and 15% Cl) and 0.21 from that at 320 cm⁻¹ (70% Cl and 30% Pt). The polar vibrations' mean frequency, weighted by what each adds and taken over inverse squares, is 77 cm⁻¹.", "The lowest optical vibration's kinetic energy is 96% Cs, and the highest one's 100% Cl.", "The structure's symmetry forbids piezoelectricity."]}, "run_times": {"this_property": ["r²SCAN+rVV10 finite-difference Γ-point phonons with their ground state (9 atoms, 4×4×4 k-mesh): 11 s on 16 vCPUs (AMD EPYC).", "r²SCAN DFPT permittivity and Born charges with their ground state (9 atoms, 4×4×4 k-mesh, further k-points of its own for the field's response): 19 s on 4 vCPUs (AMD EPYC).", "Together these used 4.2 vCPU-minutes."]}}